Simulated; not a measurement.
{"formula": "La5Au", "space_group": "P4/mmm", "property": "magnetic ground state among collinear orders", "method": {"name": "r²SCAN", "program": "dft", "known_error": "On metals with no moment on V to Ni or in an f shell in our tests, it told rightly whether a magnet has a net moment or is an antiferromagnet in 4 of 7, gave moments to 7 of 18 that have no magnetic order, and made weak magnets' moments several times too large. Its competing phases and elements may have used any of our builds. Put on one zero, their energies agreed within 0.13 meV per atom in nine of ten, but about one magnetic run in fifty ended in another state."}, "notes": ["The moments are spins alone, and a site's is that within a sphere whose radius is about 0.4 of its atom's shortest bond.", "A label such as La2 counts that element's sites, in the structure's order.", "The values with spin–orbit coupling rest on a further run, with no atom moved and the spins started along c. All the others leave it out.", "r²SCAN can give a metal moments that are too large, or that the real one lacks, and can choose the wrong order."], "caution": "Some of these results are doubtful; see the notes after them.", "values": {"magnetic_order": "antiferromagnetic", "kind_of_order_is_decided_in_this_method": true, "net_moment_μB_per_formula_unit": 0.0, "site_moments_μB": {"La2": [0.31, -0.31], "La3": [0.07, -0.07]}, "with_spin_orbit": {"sizes_of_spin_moments_μB": {"La": {"from": 0.0, "to": 0.3}}}, "without_it_on_the_same_k_points": {"sizes_of_spin_moments_μB": {"La": {"from": 0.0, "to": 0.31}}}, "list_of_orders": [{"order": "the ground state's order (spins opposed in all of the La2–La2 pairs at 3.61 Å)", "energy_meV_per_magnetic_atom": -55}, {"order": "spins opposed in none of the La2–La2 pairs at 3.61 Å, none of the La1–La1 pairs at 3.82 Å and all of the La1–La2 pairs at 5.23 Å", "energy_meV_per_magnetic_atom": 0}, {"order": "spins opposed in all of the La2–La2 pairs at 3.61 Å, none of the La1–La1 pairs at 3.82 Å and all of the La1–La2 pairs at 5.23 Å", "energy_meV_per_magnetic_atom": 26}]}, "structure": {"cell": {"a": 3.823, "c": 14.206}, "sites": [["La", "1a", 0, 0, 0], ["La", "2g", 0, 0, 0.3729], ["La", "2h", 0.5, 0.5, 0.1838], ["Au", "1d", 0.5, 0.5, 0.5]], "relaxed_in": "r²SCAN", "starting_structure": "a calculated one from the Alexandria database"}, "ground_state": {"method": "r²SCAN", "program": "dft", "energy_above_hull_meV_per_atom": 14}, "notes_on_the_results": {"notes": ["By their coarse meshes of k-points, the list's energies can be several meV off.", "Spins are opposed in all of the La2–La2 pairs at 3.61 Å and in none at 3.82 Å. The spins form alternating (001) layers, 3.6 to 10.6 Å apart.", "This is the lowest state found from 14 collinear starts. The list's distances and energies, per magnetic atom, are from rougher runs with fewer k-points, on the structure relaxed from parallel spins. With the two compared states relaxed and with the full k-points, this state lies 60 meV per magnetic atom below the state that parallel spins led to. Some spins of a parallel start turned over by themselves, so there is no relaxed parallel state to compare with. The list leaves out further states, from +40 up. The atoms that count as magnetic here are 2/5 of the La."]}}